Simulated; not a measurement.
{"material": "amorphous SiO₂/largely crystalline HfO₂ with an oxide layer of 75% B and 25% Ba", "family": "dipole layers between amorphous silica and largely crystalline hafnia", "design": {"dopant": "B", "codopant": "Ba", "share": 25}, "added_cations_1e14_per_cm2": {"B": 5.44, "Ba": 1.81}, "method": "Learned potentials made this structure. NEP89 quenched the two films, and PET-MAD relaxed them, and then, with every mass set to 25 u, melted the middle of the stack at 5000 K, held it at 3200 K for 4.5 ps, cooled it to 1400 K in 9 ps and then to 100 K, and relaxed it. r²SCAN at 500 eV (PAW, Γ point, dipole correction) then relaxed it for up to 12 steps, towards 0.12 eV/Å. Atoms tagged 0 stayed where the potentials put them, and those tagged 2 moved as one body. The undoped stacks' and crystalline oxides' values were calculated beforehand in the DFT code, with the same PAW files. A threshold shift is the vacuum step of a blank, which is the same stack with a layer of HfO₂, less this stack's.", "check_against_measurements": "This method missed its check: for six elements, differences between mean shifts were 0.32 V off, where 0.25 was allowed and predicting no change gives 0.44. That supports a large change's direction, and not its size. The other quantities are unchecked. No measured shift was compared for B. No measured shift was compared for Ba.", "limits": "There is no silicon channel, gate metal or fixed charge, and the layer was put at the interface by hand. The potentials have no explicit long-range electrostatics. PET-MAD's energies favour large dipoles more than r²SCAN's do, so it probably exaggerates differences between layers. The slab's free faces can set its gap. The melt's height is fixed by an assumed volume for each oxide, which the added thickness mostly repeats.", "note": "This is one small glass. Its step scatters from glass to glass by 0.6 to 1.2 V, depending on the layer, so only the mean of many is a prediction. A state's shares are as the DFT code divides it among the atoms, and another division would give other shares.", "zero_of_the_shifts": "The blank only adds HfO₂ to HfO₂, which should shift nothing, yet its vacuum step lies 0.26 ± 0.05 V from that of the stack with no layer, for an unknown cause. So the zero of these shifts is unsure by about that much, and those from the blank were mostly more negative than the measured ones.", "threshold_shift_of_all_cells_V": {"mean": -0.662, "standard_error": 0.083, "cells": 128, "mean_from_the_stack_with_no_layer": -0.397}, "r2SCAN": {"vacuum_step_hafnia_less_silica_eV": -1.462, "slab_gap_eV": 3.882, "highest_filled_state_shares": {"Si": 0.04, "O": 0.94, "Hf": 0.0, "B": 0.0, "Ba": 0.01}, "lowest_empty_state_shares": {"Si": 0.0, "O": 0.39, "Hf": 0.61, "B": 0.0, "Ba": 0.0}, "threshold_shift_V": -0.018, "largest_force_left_eV_per_angstrom": 0.084, "dopants": {"B": {"effective_coordination_number": 2.99, "oxygen_bond_angstrom": 1.369, "share_of_its_oxygens_on_Si": 0.44, "share_of_its_oxygens_on_Hf": 0.44}, "Ba": {"effective_coordination_number": 4.04, "oxygen_bond_angstrom": 2.625, "share_of_its_oxygens_on_Si": 0.33, "share_of_its_oxygens_on_Hf": 0.67}}, "Si_O_Si_bridges": 43, "oxygens_on_one_Si": 10, "O_O_bonds": 0}, "structure_from_the_learned_potentials": {"cell_angstrom": [10.5, 10.5, 29.0], "elements": "Si O Si O O O O O O Si O O Si O O O Si O O O Si O O O Si O O O O O Si O Si Si Si Si Si Si O O O O O Si Si O O O Si O O Si O Si Si O O Si O Si O O O O Si O O O O O Si O O Hf O O O O O O O O Hf Hf O Hf O O Hf O O O O O O O O O Hf Hf Hf Hf Hf Hf Hf O Hf O O O O O Hf Hf Hf Hf O O O Hf O O O Hf O O O Hf O O O O O Hf Hf O O O O Hf O Hf O O O O B Ba O O O B B B B O O O Ba O O O B", "tags": "0010100110000100011111110000010100001110001101101101011001100100011011102112212211121121212121122212121112211112112122112222112222121221121212211111111111111111111", "positions_angstrom": [[4.132, 8.754, 6.033], [2.688, 8.373, 5.331], [2.105, 1.676, 13.58], [7.721, 10.191, 6.394], [10.473, 9.45, 11.975], [3.812, 10.216, 6.641], [1.936, 1.716, 6.152], [4.355, 2.194, 10.352], [4.683, 9.606, 11.891], [5.612, 3.394, 6.745], [0.353, 2.418, 8.241], [10.269, 0.332, 6.747], [8.254, 7.881, 8.569], [9.718, 2.858, 10.433], [8.756, 3.938, 8.004], [3.432, 5.638, 8.451], [9.342, 2.672, 8.835], [1.87, 2.792, 10.352], [1.363, 6.344, 10.037], [6.793, 2.957, 10.779], [3.885, 8.177, 11.552], [5.108, 4.887, 10.433], [8.046, 3.013, 13.223], [2.194, 0.271, 10.849], [0.407, 1.832, 6.703], [3.043, 1.366, 8.421], [9.001, 9.326, 8.551], [4.945, 4.82, 6.322], [0.233, 7.231, 5.653], [1.64, 0.114, 13.557], [9.237, 6.753, 6.091], [3.513, 7.852, 9.989], [8.638, 3.799, 6.377], [2.546, 6.866, 9.076], [3.883, 5.871, 6.896], [1.753, 7.31, 6.179], [1.547, 9.855, 12.099], [6.699, 2.874, 12.444], [3.556, 1.535, 12.876], [9.83, 2.774, 5.876], [2.514, 5.866, 6.001], [5.71, 3.415, 8.349], [0.692, 4.723, 11.633], [3.08, 3.421, 16.049], [7.04, 8.724, 6.175], [5.622, 4.146, 12.811], [2.26, 2.39, 15.036], [8.46, 1.379, 8.357], [5.456, 3.35, 9.946], [0.911, 2.45, 12.74], [4.424, 7.41, 6.921], [8.283, 6.996, 11.416], [5.634, 8.903, 5.371], [5.597, 5.489, 11.872], [0.61, 3.16, 11.273], [9.16, 6.843, 7.714], [8.917, 5.226, 5.664], [2.872, 1.588, 10.013], [7.716, 7.494, 10.0], [3.354, 1.25, 6.852], [6.888, 8.104, 7.697], [9.742, 6.436, 11.074], [7.098, 3.296, 6.08], [4.581, 2.198, 6.341], [8.854, 0.055, 7.507], [2.195, 4.734, 16.256], [6.048, 1.369, 12.681], [1.863, 7.658, 7.798], [7.14, 6.018, 11.965], [4.646, 6.842, 12.176], [4.782, 0.434, 12.91], [8.114, 7.74, 5.428], [9.132, 1.502, 23.614], [6.851, 1.751, 18.361], [8.119, 5.035, 19.961], [6.323, 1.499, 23.665], [9.133, 5.004, 23.612], [7.881, 8.411, 19.861], [1.393, 3.25, 21.853], [3.888, 8.5, 23.616], [5.156, 8.826, 19.038], [0.201, 5.091, 19.811], [9.757, 7.345, 16.282], [10.427, 10.248, 23.241], [0.633, 3.356, 18.061], [4.043, 3.063, 19.53], [3.883, 1.506, 23.61], [5.784, 3.706, 18.876], [7.76, 1.501, 22.142], [0.347, 6.701, 17.868], [3.924, 6.749, 21.656], [10.431, 8.561, 20.011], [9.139, 8.502, 23.615], [6.993, 10.205, 14.678], [2.847, 8.482, 20.09], [3.88, 5.004, 23.616], [6.322, 5.0, 23.666], [3.918, 3.257, 21.656], [7.121, 5.05, 18.128], [5.177, 6.75, 23.241], [6.84, 8.446, 17.915], [2.512, 5.002, 22.14], [9.623, 3.287, 19.563], [9.582, 6.861, 19.598], [4.11, 6.995, 19.471], [6.643, 3.251, 21.852], [10.43, 6.751, 23.237], [8.05, 1.592, 20.051], [9.874, 9.479, 17.666], [2.708, 10.359, 17.874], [8.345, 3.257, 18.012], [9.169, 3.249, 21.658], [1.622, 5.229, 18.181], [1.44, 1.453, 18.06], [7.76, 5.001, 22.141], [3.785, 10.204, 19.509], [9.172, 10.249, 21.657], [1.074, 5.001, 23.663], [0.446, 0.721, 16.482], [9.228, 10.094, 19.522], [1.073, 1.5, 23.669], [6.329, 8.502, 23.667], [6.646, 10.25, 21.849], [5.172, 3.251, 23.239], [8.3, 6.816, 17.804], [5.58, 9.154, 16.349], [6.648, 6.752, 21.855], [5.18, 10.249, 23.24], [1.396, 10.251, 21.853], [3.923, 10.247, 21.658], [5.826, 6.557, 18.436], [9.173, 6.752, 21.655], [5.148, 1.277, 19.352], [2.515, 8.502, 22.142], [2.509, 1.501, 22.142], [2.653, 1.553, 19.974], [3.071, 4.93, 19.791], [1.399, 6.752, 21.847], [8.092, 8.496, 15.837], [10.423, 3.249, 23.242], [9.837, 5.887, 15.156], [7.765, 8.501, 22.143], [1.08, 8.499, 23.664], [3.03, 6.74, 17.911], [2.425, 8.475, 12.269], [6.684, 4.499, 16.234], [5.857, 3.419, 16.064], [9.452, 3.412, 15.121], [7.501, 10.364, 18.148], [4.583, 3.632, 15.55], [3.152, 2.764, 17.608], [5.78, 9.878, 15.22], [9.403, 9.151, 12.808], [0.131, 9.891, 16.612], [0.443, 5.846, 10.905], [10.475, 1.281, 19.414], [4.687, 10.248, 14.432], [6.226, 2.17, 16.482], [3.034, 8.46, 15.903], [0.559, 8.874, 15.779], [8.463, 8.227, 12.441], [9.191, 9.72, 14.031], [8.097, 9.44, 14.853]]}, "structure_after_r2SCAN": {"cell_angstrom": [10.5, 10.5, 29.0], "elements": "Si O Si O O O O O O Si O O Si O O O Si O O O Si O O O Si O O O O O Si O Si Si Si Si Si Si O O O O O Si Si O O O Si O O Si O Si Si O O Si O Si O O O O Si O O O O O Si O O Hf O O O O O O O O Hf Hf O Hf O O Hf O O O O O O O O O Hf Hf Hf Hf Hf Hf Hf O Hf O O O O O Hf Hf Hf Hf O O O Hf O O O Hf O O O Hf O O O O O Hf Hf O O O O Hf O Hf O O O O B Ba O O O B B B B O O O Ba O O O B", "tags": "0010100110000100011111110000010100001110001101101101011001100100011011102112212211121121212121122212121112211112112122112222112222121221121212211111111111111111111", "positions_angstrom": [[4.132, 8.754, 6.033], [2.688, 8.373, 5.331], [2.148, 1.631, 13.477], [7.721, 10.191, 6.394], [10.529, 9.453, 11.844], [3.812, 10.216, 6.641], [1.936, 1.716, 6.152], [4.37, 2.242, 10.336], [4.737, 9.612, 11.77], [5.612, 3.394, 6.745], [0.353, 2.418, 8.241], [10.269, 0.332, 6.747], [8.254, 7.881, 8.569], [9.723, 2.856, 10.424], [8.756, 3.938, 8.004], [3.432, 5.638, 8.451], [9.342, 2.672, 8.835], [1.882, 2.802, 10.334], [1.39, 6.365, 10.069], [6.842, 2.971, 10.702], [3.943, 8.178, 11.482], [5.175, 4.93, 10.401], [8.119, 2.985, 13.116], [2.239, 0.264, 10.782], [0.407, 1.832, 6.703], [3.043, 1.366, 8.421], [9.001, 9.326, 8.551], [4.945, 4.82, 6.322], [0.233, 7.231, 5.653], [1.694, 0.079, 13.464], [9.237, 6.753, 6.091], [3.554, 7.853, 9.935], [8.638, 3.799, 6.377], [2.546, 6.866, 9.076], [3.883, 5.871, 6.896], [1.753, 7.31, 6.179], [1.598, 9.836, 12.008], [6.765, 2.868, 12.359], [3.591, 1.522, 12.756], [9.83, 2.774, 5.876], [2.514, 5.866, 6.001], [5.71, 3.415, 8.349], [0.702, 4.71, 11.623], [3.238, 3.421, 15.789], [7.04, 8.724, 6.175], [5.692, 4.135, 12.737], [2.348, 2.333, 14.924], [8.46, 1.379, 8.357], [5.477, 3.38, 9.931], [0.928, 2.412, 12.692], [4.424, 7.41, 6.921], [8.323, 7.026, 11.422], [5.634, 8.903, 5.371], [5.663, 5.508, 11.846], [0.616, 3.156, 11.247], [9.16, 6.843, 7.714], [8.917, 5.226, 5.664], [2.9, 1.612, 9.998], [7.74, 7.444, 9.989], [3.354, 1.25, 6.852], [6.888, 8.104, 7.697], [9.794, 6.481, 11.143], [7.098, 3.296, 6.08], [4.581, 2.198, 6.341], [8.854, 0.055, 7.507], [2.382, 4.756, 15.935], [6.094, 1.372, 12.57], [1.863, 7.658, 7.798], [7.191, 6.054, 12.002], [4.693, 6.856, 12.146], [4.832, 0.44, 12.786], [8.114, 7.74, 5.428], [9.314, 1.424, 23.271], [7.01, 1.675, 18.034], [8.291, 4.951, 19.617], [6.504, 1.422, 23.321], [9.314, 4.926, 23.268], [8.06, 8.332, 19.531], [1.574, 3.173, 21.509], [4.07, 8.422, 23.272], [5.33, 8.747, 18.77], [0.374, 5.009, 19.488], [9.865, 7.27, 15.948], [10.609, 10.171, 22.898], [0.772, 3.298, 17.686], [4.218, 2.992, 19.219], [4.065, 1.429, 23.267], [5.955, 3.636, 18.568], [7.942, 1.424, 21.798], [0.48, 6.596, 17.507], [4.106, 6.672, 21.312], [10.603, 8.48, 19.659], [9.32, 8.425, 23.271], [7.05, 10.255, 14.566], [3.002, 8.421, 19.748], [4.062, 4.926, 23.272], [6.504, 4.922, 23.322], [4.099, 3.18, 21.312], [7.271, 4.978, 17.802], [5.359, 6.673, 22.898], [6.988, 8.363, 17.621], [2.693, 4.924, 21.796], [9.791, 3.205, 19.21], [9.746, 6.787, 19.257], [4.271, 6.932, 19.158], [6.825, 3.173, 21.508], [10.611, 6.673, 22.893], [8.236, 1.534, 19.702], [10.011, 9.374, 17.322], [2.886, 10.305, 17.5], [8.508, 3.187, 17.662], [9.351, 3.172, 21.314], [1.784, 5.169, 17.878], [1.619, 1.394, 17.68], [7.941, 4.924, 21.797], [3.936, 10.131, 19.152], [9.354, 10.172, 21.314], [1.255, 4.924, 23.319], [0.573, 0.626, 16.156], [9.41, 10.021, 19.174], [1.254, 1.422, 23.325], [6.511, 8.425, 23.323], [6.828, 10.172, 21.506], [5.354, 3.174, 22.896], [8.443, 6.73, 17.475], [5.642, 9.055, 16.126], [6.83, 6.674, 21.511], [5.362, 10.172, 22.896], [1.578, 10.174, 21.509], [4.104, 10.17, 21.315], [5.974, 6.478, 18.119], [9.354, 6.675, 21.311], [5.307, 1.205, 19.008], [2.697, 8.424, 21.798], [2.69, 1.424, 21.798], [2.814, 1.475, 19.625], [3.231, 4.864, 19.482], [1.58, 6.675, 21.504], [8.174, 8.441, 15.548], [10.605, 3.172, 22.898], [9.934, 5.841, 14.79], [7.946, 8.424, 21.799], [1.261, 8.422, 23.321], [3.173, 6.688, 17.614], [2.49, 8.468, 12.213], [6.828, 4.44, 15.909], [6.008, 3.356, 15.745], [9.58, 3.355, 14.969], [7.656, 10.292, 17.831], [4.725, 3.566, 15.247], [3.31, 2.783, 17.337], [5.837, 9.858, 15.059], [9.453, 9.231, 12.684], [0.274, 9.795, 16.272], [0.469, 5.859, 10.933], [10.656, 1.2, 19.037], [4.739, 10.236, 14.288], [6.372, 2.109, 16.167], [3.161, 8.224, 15.513], [0.7, 8.773, 15.437], [8.477, 8.325, 12.36], [9.248, 9.855, 13.878], [8.157, 9.484, 14.673]]}, "run_times": ["melt and quench of 2 cells with the learned potential PET-MAD, 64 runs (163 atoms): 2,264 to 5,945 s each on 4 vCPUs (AMD EPYC, Intel Xeon).", "r²SCAN relaxation, 128 runs (163 atoms): 100 to 1,123 s each on 16 vCPUs (AMD EPYC, Intel Xeon).", "HSE06 single point, 4 runs (163 atoms): 363 to 443 s each on 16 vCPUs (AMD EPYC)."]}